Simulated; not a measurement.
{"formula": "HfZr6Ti2", "space_group": "P6/mmm", "property": "optical response and colour of a metal", "method": {"name": "r²SCAN", "program": "dft", "known_error": "In our tests on 21 metals, its reflectance near 633 nm missed the measured one by 4 percentage points in the median, but by 19 to 28 in copper, TiN and AuAl₂, and in an earlier test by 38 in VN."}, "notes": ["The spectrum is that of independent particles, without local fields or spin–orbit coupling. The free electrons' damping isn't calculated, but taken as 0.1 eV. The transitions between bands are smeared by 0.1 eV, and their lifetimes, which would smooth peaks and dips, are left out.", "A reflectance is a flat surface's at normal incidence, and the colour is that of its mirror reflection in daylight. They and ε are means over polarisations. The film is free-standing and has that mean ε, and the sunlight is AM1.5G. The sphere is far smaller than the wavelength, and a value for a range is a mean over photon energy. The dip is the lowest clear local minimum from 390 to 750 nm, and its place is only rough.", "The lowest plasmon is taken as the first energy at which ε₁ rises through zero with an ε₂ under 2, or under 5 if that zero is sharp. The strongest peak of energy loss can lie far higher. Over 8 eV ε₁ often grazes zero, so the plasmon can be many eV wide, and another zero could have counted. Its energy hasn't been tested against measurement."], "structure": {"cell": {"a": 8.537, "c": 3.056}, "sites": [["Hf", "1a", 0, 0, 0], ["Zr", "6k", 0.3367, 0, 0.5], ["Ti", "2c", "1/3", "2/3", 0]], "relaxed_in": "r²SCAN", "starting_structure": "a calculated one from the Alexandria database"}, "values": {"unscreened_plasma_energy_of_free_electrons_eV": 3.73, "least_unscreened_plasma_energy_over_polarisations_eV": 3.5, "polarisation_of_plasmon_and_onset": "along c", "lowest_plasmon_eV": 8.35, "interband_onset_eV": null, "reflectance_percent": {"450 nm": 59, "550 nm": 57, "633 nm": 56, "650 nm": 55}, "permittivity_at_633_nm": {"ε1": 4.9, "ε2": 25}, "dip_in_reflectance": {"wavelength_nm": 390, "reflectance_percent": 55}, "interband_ε2": {"0.5 eV": 52, "0.75 eV": 42, "1 eV": 43, "1.25 eV": 34, "1.5 eV": 29, "2 eV": 26, "3 eV": 18, "5 eV": 7.2}, "colour_CIELAB": {"L*": 80, "a*": 0, "b*": -2, "C*": 2}, "sunlight_absorbed_by_an_opaque_piece_percent": 40, "daylight_through_a_10_nm_film_percent": 16, "width_of_hyperbolic_range_eV": 0.0, "absorption_of_a_small_sphere_in_water_um2_per_um3": {"400 to 700 nm": 11, "700 to 1350 nm": 4.4}, "mean_interband_ε2_from_800_to_2500_nm": 39}, "ground_state": {"method": "r²SCAN", "program": "dft", "energy_above_hull_meV_per_atom": 52, "magnetic_order": "none"}, "notes_on_the_results": {"notes": ["The free electrons' plasma energy is 3.73 eV (3.5 across c and 4.2 along c). The plasmon is given for light polarised along c, where the crystal conducts best. That polarisation's ε₁ first rises through zero at 0.89 eV, but with an ε₂ of 21 that is too damped to count as a plasmon. The lowest zero that is sharp, or has little loss, is the plasmon at 8.35 eV.", "For light polarised along c, the ε₂ of the transitions between bands is already over 1 at 0.3 eV, the lowest energy that is looked at, so no onset is given. A clear window, in which it stays under 1 just above the plasmon, is looked for only where the plasmon lies under 5 eV.", "At 633 nm, depending on the polarisation, it reflects 58% across c and 51% along c, a contrast of 6 points by the unrounded values.", "The absorption of a small sphere of it in water has no strong, clear peak between 0.5 and 5 eV, but rises to 71 μm² per μm³ by 5 eV. The sphere's plasmon needs ε₁ near −3.5 and a small ε₂.", "From 0.96 eV to 1.74 eV, ε₁ is negative for one polarisation and positive for another, and that is the widest of several such stretches. But to count as hyperbolic it has to be larger in size than ε₂ in both, and no such range is 0.05 eV wide. Within that stretch it comes nearest at 1.52 eV, where ε is −5.1 + 32i across c and 11 + 20i along c."]}, "run_times": {"this_property": ["r²SCAN single point with independent-particle optics (9 atoms, 350 k-points, 165 bands, k·p interpolation between the k-points): 2.4 min on 4 vCPUs (AMD EPYC)."]}}